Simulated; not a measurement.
{"formula": "BaAl4", "space_group": "I4/mmm", "property": "shifts of the vibrations at Γ with pressure", "method": {"name": "harmonic modes at Γ, from force constants by perturbation theory in r²SCAN, in cells with 2% less and more volume, with the shape and atoms relaxed", "program": "The DFT code, with our own scripts for the modes and their slopes", "known_error": "In our only test on a metal, Sb, the slope was nearly twice the measured one, while in 14 insulators without moments, half of 62 measured slopes, all under 10 cm⁻¹ per GPa, were met within 0.4."}, "notes": ["A Grüneisen parameter is −d ln ν/d ln V, and a slope is that times the frequency over the bulk modulus, both at zero pressure and 0 K.", "In our tests, two codes' Grüneisen parameters differed by up to 0.15 for lines above 170 cm⁻¹, and mostly by up to 0.4 for those from 90 to 150, and none under 90 was compared. For a line near 90 cm⁻¹ that pressure softens fast, they were −5.9 and −4.4.", "In our tests on 20 non-magnetic metals in r²SCAN, 1.5 times the k-points along each axis changed the highest line's Grüneisen parameter by 3% or less in 18, and by 10 and 14% in the other two.", "The k-points can move a metal's low modes far: in our tests a denser mesh raised one by half in one metal, and made a large imaginary one real in another."], "caution": "Some of these results are doubtful; see the notes after them.", "structure": {"cell": {"a": 4.57, "c": 11.315}, "sites": [["Ba", "2a", 0, 0, 0], ["Al", "4d", 0, 0.5, 0.25], ["Al", "4e", 0, 0, 0.3805]], "relaxed_in": "r²SCAN", "starting_structure": "a calculated one from the Materials Project"}, "values": {"highest_mode_slope_cm-1_per_GPa": 9.1, "highest_mode_gruneisen_parameter": 1.48, "least_gruneisen_parameter_of_modes_from_50_cm-1": 0.9, "modes": [{"frequency_cm-1": 75, "symmetry": "Eg", "allowed_in": "Raman", "gruneisen_parameter": 0.9, "slope_cm-1_per_GPa": 1.2, "kinetic_energy_and_motion": "Al 100%"}, {"frequency_cm-1": 122, "symmetry": "A2u", "allowed_in": "infrared", "gruneisen_parameter": 1.7, "slope_cm-1_per_GPa": 3.9, "kinetic_energy_and_motion": "Al 56%, Ba 44%"}, {"frequency_cm-1": 135, "symmetry": "Eu", "allowed_in": "infrared", "gruneisen_parameter": 1.8, "slope_cm-1_per_GPa": 4.4, "kinetic_energy_and_motion": "Al 56%, Ba 44%"}, {"frequency_cm-1": 237, "symmetry": "B1g", "allowed_in": "Raman", "gruneisen_parameter": 1.16, "slope_cm-1_per_GPa": 5.1, "kinetic_energy_and_motion": "Al 100%"}, {"frequency_cm-1": 272, "symmetry": "Eu", "allowed_in": "infrared", "gruneisen_parameter": 1.55, "slope_cm-1_per_GPa": 7.8, "kinetic_energy_and_motion": "Al 100%"}, {"frequency_cm-1": 290, "symmetry": "Eg", "allowed_in": "Raman", "gruneisen_parameter": 1.47, "slope_cm-1_per_GPa": 7.9, "kinetic_energy_and_motion": "Al 100%"}, {"frequency_cm-1": 308, "symmetry": "A2u", "allowed_in": "infrared", "gruneisen_parameter": 1.16, "slope_cm-1_per_GPa": 6.6, "kinetic_energy_and_motion": "Al 100%"}, {"frequency_cm-1": 333, "symmetry": "A1g", "allowed_in": "Raman", "gruneisen_parameter": 1.48, "slope_cm-1_per_GPa": 9.1, "kinetic_energy_and_motion": "Al 100%"}], "bulk_modulus_GPa": 54, "percent_change_of_axes_for_1_percent_of_volume": {"a": 0.36, "c": 0.27}}, "ground_state": {"method": "r²SCAN", "program": "dft", "energy_above_hull_meV_per_atom": 0, "magnetic_order": "none"}, "notes_on_the_results": {"notes": ["If it's really a metal, free electrons largely hide the infrared lines.", "A separate calculation of its harmonic spectrum, by frozen waves, found no imaginary mode at its own wavevectors."]}, "run_times": {"this_property": ["r²SCAN relaxation in a fixed cell, 5 runs (5 atoms, 864 k-points): from 7 s (2 steps) to 9 s (3 steps) on 16 vCPUs (AMD EPYC), summing to 37 s.", "r²SCAN DFPT Γ-point phonons with their ground state, 3 runs (5 atoms, 864 k-points): 45 to 68 s each on 16 vCPUs, summing to 2.7 min.", "Together these used 53 vCPU-minutes."]}}